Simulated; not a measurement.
{"fragment": "SiHI2", "formula": "SiHI2", "covered_by": "F*, 12 in the cell, or 12.3 a nm²", "face": "CsCl-type RuSi(110)", "about": "Part of a network of reactions for the thermal atomic layer deposition of RuSi on itself. The slab was cut from the crystal at rev-vdW-DF2's lattice (a = 2.931 Å), and is 6.3 Å thick, with its lowest 50% of atoms held and Ru and Si outermost. In rev-vdW-DF2 it had the lowest surface energy of 8 endings of 5 low-index faces that aren't polar, each in its smallest cell, at chemical potentials midway between those of the film's equilibria with its two neighbouring solids. In rev-vdW-DF2's tests of this slab with Cl, CO and an adatom, a finer k-mesh than the energies' moved an energy of adsorption by up to 0.03 eV (1.5%), a wider cell (where the site was the same) by 0.02 eV (1.1%), and more held layers by 0.04 eV (2.2%), where the percentages are of those energies' mean size. The film is taken to be this form of the crystal, though it may grow in another, or be amorphous.", "method": "Plane-wave PAW DFT in our DFT code. rev-vdW-DF2 made the structures and vibrations, from starts that learned potentials proposed, and r²SCAN+rVV10, optB88-vdW and RPBE are single points on those structures. optB88-vdW is close kin to rev-vdW-DF2, so their agreement shows little. RPBE has no dispersion, so it binds large fragments too weakly, to the slab and to each other. A star marks what is adsorbed. Energies are electronic, with no zero-point energy unless they say so. PET-MAD ran with D3 dispersion. The slab is Ru32Si32, with its lowest 32 atoms held, in a cell of 0.97 nm² by 22.5 Å, with a dipole correction. Its k-mesh is 2×2 shifted for structures and 3×3 for energies, which are extrapolated from a Gaussian smearing of 0.2 eV. Each energy had a search for lower electronic states. rev-vdW-DF2's also tested for a magnet, and the other methods have spin only where it found one. In a bond or a structure the slab's atoms are marked (s) and the layer's (l), and z is from the slab's highest atom under the layer alone. Atoms count as bonded within 1.22 times the sum of their covalent radii plus 0.1 Å, and hollows of different stacking aren't told apart. Wavenumbers are with the slab held still, so by the reduced mass the stretch of a bond to one of its atoms is too low, by up to about half where that atom is much the lighter. The layer is held still too, so the stretch of a heavy atom's bond to one of its light atoms can be several times too low. The layer's copies are spectators, and whatever the equation names is added to them. Every structure has that same count, which stay whole on the slab but are arranged anew, and its energy is taken against the layer alone, as its own search arranged it, which needn't be the lowest way. What is added can squeeze the spectators into the rest of a small cell, which can cost more than on a wide face at this coverage. Only a metal atom that is added, bare or in a complex, may bond to spectators, and not if one of its ligands is their like. Any other bond to one counts as another species, and so as another step. Whether such a layer would form, or last at a process's temperature, isn't tested here.", "the_layer_alone_in_rev-vdW-DF2": {"copies_by_their_bonds": {"F to 1 Si": 10, "F to 1 Ru and 1 Si": 2}, "it_rebuilds_the_face": "It moves atoms of the slab by up to about 1.7 Å."}, "known_errors": ["Against 9 binding energies of H, O and small molecules on Ru, Rh and Ir, derived from measurements, the mean absolute error was 0.33 eV (29% of the mean size) in rev-vdW-DF2, 0.49 (43%) in r²SCAN+rVV10, 0.33 (29%) in optB88-vdW and 0.29 (25%) in RPBE. In rev-vdW-DF2, all of them were too strong. RPBE's error is mostly that of NH₃ and two alkanes, which it binds too weakly or not at all. In rev-vdW-DF2, 7 differences between them of over 0.2 eV (0.61 on average) were 25% off, and 100% had the right sign. So rev-vdW-DF2 missed our pass mark (0.2 eV and 25%, with differences under 50% off and 85% right in sign). Trends between faces are barely tested. No measured case had a halogen, a precursor or a large ligand, or was on Mo or a compound.", "That check is of clean faces. Among spectators only two values were checked, water's binding among O on Ru and CO's barrier to burning among O on Rh (with 0.44 of a layer, against the measured 0.5), and the mean absolute error was 0.18 eV (20% of the mean size) in rev-vdW-DF2, 0.33 (37%) in r²SCAN+rVV10, 0.18 (21%) in optB88-vdW and 0.27 (30%) in RPBE. These are too few for a pass.", "A lower arrangement may exist. A fragment that is no step's reactant has seldom had such a start.", "Of 161 random states and tops on covered faces, a search twice as long from another seed found one lower by over 0.1 eV for 29 (18%), by 1.12 eV at most, and only a higher one for 25. It found one for 1 of the 2 that had none.", "In 14 random cases with no spin in the narrower cells, VASP's r²SCAN+rVV10 gave the saddles' heights over their two ends within 0.008 eV of this program's on average (1.0% of their mean size), and 0.04 eV at worst."], "search": "The learned potential PET-MAD relaxed 128 starts, and then 128 changes to the lowest. Some were set aside, as it bonded to a spectator (27 starts); a spectator rose out of contact with the slab (24 starts); one of the slab's atoms left its site (16 starts); it broke up (1 start). Another learned potential relaxed the lowest again. DFT relaxed 4 of the proposed structures.", "reaction": "2 HI(g) + SiH4(g) → SiHI2* + 2.5 H2(g)", "its_energy_eV": {"covered": {"rev-vdW-DF2": -2.65, "r²SCAN+rVV10": -3.11, "optB88-vdW": -2.51, "RPBE": -0.72, "range": "2.39 eV, 106% of their mean size (0.60 eV without RPBE)", "signs": "agree"}, "clean": {"rev-vdW-DF2": -3.5, "r²SCAN+rVV10": -3.64, "optB88-vdW": -3.44, "RPBE": -2.15}}, "rise_from_the_clean_face_eV": {"rev-vdW-DF2": 0.85, "r²SCAN+rVV10": 0.53, "optB88-vdW": 0.94, "RPBE": 1.44, "range": "0.91 eV, 97% of their mean size (0.41 eV without RPBE)", "signs": "agree"}, "in_rev-vdW-DF2": {"bonded": "Si to 2 Ru and 1 Si; H to 1 Ru; I to 1 Ru and 2 Si", "bonded_on_the_clean_face": "I to 1 Ru (×2); Si to 1 Ru", "bonds_to_the_slab_Å": {"Si2–Ru(s)": [2.41, 2.45], "Si2–Si(s)": [2.58], "H3–Ru(s)": [1.78], "I4–Ru(s)": [2.84], "I4–Si(s)": [3.11, 3.11]}, "own_bonds_Å": {"I1–Si2": 2.44, "Si2–H3": 1.66, "Si2–I4": 2.63}, "bader_charge_e": 0.42, "bader_charges_e": {"I1": -0.29, "Si2": 1.29, "H3": -0.44, "I4": -0.13}, "work_function_eV": {"the_layer_alone": 6.84, "with_it": 5.84}, "wavenumbers_cm-1": "39 52 63 90 105 117 213 272 419 477 1114 1530", "to_the_nearest_spectators_Å": ["H3–F(l) 2.36", "Si2–F(l) 2.95", "Si2–F(l) 3.17"], "structure_Å": "I1 0.00 0.00 2.62; Si2 -1.11 -0.08 0.44; H3 -1.41 -1.70 0.26; I4 -3.49 0.65 1.29; Si(s) -2.35 0.91 -1.59; Ru(s) 0.03 0.96 -1.46; Ru(s) -1.52 -1.44 -1.50; Si(s) -6.44 1.25 0.50; Ru(s) -4.81 0.82 -1.21; F(l) -1.35 -4.06 0.16; F(l) 1.66 -0.97 -0.05; F(l) -0.50 3.02 0.63"}, "notes_on_the_results": {"doubts": ["SiHI2*, with the layer, moves an atom of the slab by about 2.19 Å, so it doesn't simply lie on the face as that was cut."]}, "run_times": ["a search for a fragment's layers with the learned potential PET-MAD (84 atoms): 1,757 s on 16 vCPUs (AMD EPYC).", "anneals by molecular dynamics, and relaxations with a learned potential, and not DFT (76 atoms): 115 s on one shared H100.", "relaxations with a learned potential, and not DFT, 2 runs (76 to 80 atoms): 1 to 3 s each on one shared H100.", "rev-vdW-DF2 relaxation of a slab in our DFT code, 9 runs (76 to 80 atoms): 64 to 235 s each on 16 vCPUs (AMD EPYC, Intel Xeon).", "rev-vdW-DF2 single point on a slab in our DFT code, with a search for lower electronic states, 6 runs (76 to 80 atoms): 27 to 667 s each on 16 vCPUs (AMD EPYC, Intel Xeon).", "a search for a fragment's poses with the learned potential PET-MAD (68 atoms): 401 s on 16 vCPUs (AMD EPYC).", "a search for a fragment's poses among spectators with the learned potential PET-MAD (80 atoms): 833 s on 16 vCPUs (AMD EPYC).", "r²SCAN+rVV10 single point on a slab in our DFT code, with a search for lower electronic states, 3 runs (76 to 80 atoms): 138 to 253 s each on 16 vCPUs (AMD EPYC, Intel Xeon).", "optB88-vdW single point on a slab in our DFT code, with a search for lower electronic states, 3 runs (76 to 80 atoms): 39 to 62 s each on 16 vCPUs (AMD EPYC, Intel Xeon).", "RPBE single point on a slab in our DFT code, with a search for lower electronic states, 3 runs (76 to 80 atoms): 31 to 37 s each on 16 vCPUs (AMD EPYC, Intel Xeon).", "rev-vdW-DF2 force constants of an adsorbate by finite differences in our DFT code (80 atoms): 607 s on 16 vCPUs (Intel Xeon)."]}